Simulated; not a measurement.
{"formula": "Ti5Fe4Al", "space_group": "P4/mmm", "property": "Bader charges", "method": {"name": "r²SCAN, with Bader's analysis of the density", "program": "our DFT code", "known_error": "In our tests on over 100 crystals, our DFT code's and VASP's mean charges of an element differed by 0.01 e in the median, and by about 0.3 e at most, in perchlorates, where our DFT code's match a calculation with all the electrons."}, "notes": ["Sites are numbered by element in the order of the structure's list, and are given only where an element's atoms differ by 0.05 e or more.", "A Bader charge is not an oxidation state: in a salt it's usually smaller, and in an alloy it also counts how the atoms share the space.", "Our own script averages the atoms' charges, and gives any maximum of the density on a bond between two like atoms of a non-metal or metalloid to those atoms.", "Electrons between the atoms, as in an electride, count as an atom's unless the density has a maximum there.", "The remaining notes are on the crystal's structure and ground state.", "r²SCAN puts the magnetic metals Cr, Fe and Co too low in energy beside many of their compounds, so one that has been made can seem unstable, most of all where that element is among its competing phases.", "r²SCAN can give a metal moments that are too large, or that the real one lacks, and can choose the wrong order."], "caution": "The crystal's structure or ground state is in some doubt; see the notes after the results.", "values": {"mean_charges_e": {"Ti": 1.16, "Fe": -1.26, "Al": -0.77}, "charges_of_unlike_sites_e": {"Ti1": 1.21, "Ti2": 1.22, "Ti3": 1.08}, "mean_basin_volumes_Å3": {"Ti": 10.5, "Fe": 17.1, "Al": 18.7}}, "structure": {"cell": {"a": 3.036, "c": 15.182}, "sites": [["Ti", "1a", 0, 0, 0], ["Ti", "2g", 0, 0, 0.1949], ["Ti", "2g", 0, 0, 0.3854], ["Fe", "2h", 0.5, 0.5, 0.0984], ["Fe", "2h", 0.5, 0.5, 0.2976], ["Al", "1d", 0.5, 0.5, 0.5]], "relaxed_in": "r²SCAN", "starting_structure": "a calculated one from the Alexandria database"}, "ground_state": {"method": "r²SCAN", "program": "our DFT code", "energy_above_hull_meV_per_atom": 19, "magnetic_order": "ferrimagnetic", "kind_of_order_is_decided_in_this_method": false}, "notes_on_the_results": {"notes": ["The remaining notes are on the crystal's structure and ground state.", "The magnetic order is undecided, since the lowest states are too close to rank with confidence."]}, "run_times": {"this_property": ["Our DFT code, r²SCAN single point with Bader charges (10 atoms, 676 k-points, spin-polarised): 26 s on 16 vCPUs (AMD EPYC)."]}}